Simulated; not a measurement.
{"formula": "Sr3ZnPtO6", "space_group": "R-3c", "property": "spin–orbit splittings at the band edges", "method": {"name": "r²SCAN with spin–orbit coupling", "program": "dft", "known_error": "In our tests on 11 semiconductors with no atom heavier than tellurium, r²SCAN's split-off energies were typically 5% under the measured ones (in Carrier and Wei, arXiv:cond-mat/0403409), while its gaps are usually too narrow, and its spin splittings have had only one test against measurement (Sakano et al., arXiv:1205.3005)."}, "notes": ["The bands, and so the gap, were made self-consistent with spin–orbit coupling, with no atom moved.", "The crystal has an inversion, which with time reversal keeps every level twofold, so no band's spins are split.", "Coordinates of k are in the reciprocal axes of the conventional cell.", "The remaining notes are on the crystal's structure and ground state.", "In our tests on compounds of Rh, Ir, Pd, Pt or Au with oxygen or a halogen, the gap in r²SCAN was typically 30 to 50% narrower than HSE06's, which may itself be too wide."], "structure": {"cell": {"a": 9.6, "c": 11.244}, "sites": [["Sr", "18e", 0.3642, 0, 0.25], ["Zn", "6a", 0, 0, 0.25], ["Pt", "6b", 0, 0, 0], ["O", "36f", 0.0203, 0.1728, 0.3861]], "relaxed_in": "r²SCAN", "starting_structure": "a measured one from the Crystallography Open Database"}, "values": {"r²SCAN_gap_without_the_coupling_eV": 3.09, "r²SCAN_gap_with_the_coupling_eV": 3.02, "valence_top_at": "zone-boundary point k = (0.5, 0.5, 0)", "conduction_bottom_at": "Γ", "valence_spin_splitting_meV": 0, "valence_spin_splitting_coefficient_α_eV_Å": 0, "conduction_spin_splitting_meV": 0, "conduction_spin_splitting_coefficient_α_eV_Å": 0}, "ground_state": {"method": "r²SCAN", "program": "dft", "energy_above_hull_meV_per_atom": 0, "magnetic_order": "none"}, "notes_on_the_results": {"notes": ["Without the coupling, neither edge is a threefold level that lies clear of the other bands, so no split-off energy is given."]}, "run_times": {"this_property": ["r²SCAN+SOC single point with band energies (22 atoms, 32 k-points, with a search for the band edges over many further k-points): 3.4 min on 16 vCPUs (AMD EPYC)."]}}